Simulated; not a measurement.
{"formula": "Ca3Mg9Rh2", "space_group": "Immm", "property": "optical response and colour of a metal", "method": {"name": "r²SCAN", "program": "dft", "known_error": "In our tests on 21 metals, its reflectance near 633 nm missed the measured one by 4 percentage points in the median, but by 19 to 28 in copper, TiN and AuAl₂, and in an earlier test by 38 in VN."}, "notes": ["The spectrum is that of independent particles, without local fields or spin–orbit coupling. The free electrons' damping isn't calculated, but taken as 0.1 eV. The transitions between bands are smeared by 0.1 eV, and their lifetimes, which would smooth peaks and dips, are left out.", "A reflectance is a flat surface's at normal incidence, and the colour is that of its mirror reflection in daylight. They and ε are means over polarisations. The film is free-standing and has that mean ε, and the sunlight is AM1.5G. The sphere is far smaller than the wavelength, and a value for a range is a mean over photon energy.", "The lowest plasmon is taken as the first energy at which ε₁ rises through zero with an ε₂ under 2, or under 5 if that zero is sharp. The strongest peak of energy loss can lie far higher. Over 8 eV ε₁ often grazes zero, so the plasmon can be many eV wide, and another zero could have counted. Its energy hasn't been tested against measurement."], "values": {"unscreened_plasma_energy_of_free_electrons_eV": 4.08, "least_unscreened_plasma_energy_over_polarisations_eV": 3.78, "polarisation_of_plasmon_and_onset": "along a", "lowest_plasmon_eV": 10.7, "interband_onset_eV": null, "reflectance_percent": {"450 nm": 64, "550 nm": 65, "633 nm": 71, "650 nm": 72}, "permittivity_at_633_nm": {"ε1": -11, "ε2": 9.8}, "interband_ε2": {"0.5 eV": 115, "0.75 eV": 57, "1 eV": 33, "1.25 eV": 19, "1.5 eV": 14, "2 eV": 9.4, "3 eV": 5.3, "5 eV": 3.1}, "plasmonic_quality_−ε1/ε2_at_633_nm": 1.1, "colour_CIELAB": {"L*": 85, "a*": 3, "b*": 1, "C*": 3}, "sunlight_absorbed_by_an_opaque_piece_percent": 26, "daylight_through_a_10_nm_film_percent": 38, "width_of_hyperbolic_range_eV": 0.0, "absorption_of_a_small_sphere_in_water_um2_per_um3": {"400 to 700 nm": 27, "700 to 1350 nm": 3.9}, "mean_interband_ε2_from_800_to_2500_nm": 41}, "structure": {"cell": {"a": 4.851, "b": 10.953, "c": 12.441}, "sites": [["Ca", "2a", 0, 0, 0], ["Ca", "4i", 0, 0, 0.3092], ["Mg", "2d", 0.5, 0, 0.5], ["Mg", "8l", 0, 0.2845, 0.1217], ["Mg", "8l", 0, 0.3554, 0.369], ["Rh", "4h", 0, 0.1594, 0.5]], "relaxed_in": "r²SCAN", "starting_structure": "a calculated one from the Alexandria database"}, "ground_state": {"method": "r²SCAN", "program": "dft", "energy_above_hull_meV_per_atom": 114, "magnetic_order": "none"}, "notes_on_the_results": {"notes": ["The free electrons' plasma energy is 4.08 eV (4.6 along a, 3.8 along b and 3.9 along c). The plasmon is given for light polarised along a, where the crystal conducts best. With the transitions between bands, the lowest plasmon lies at 10.70 eV, where that polarisation's ε₁ rises through zero and ε₂, with the free electrons' part, is 0.38.", "For light polarised along a, the ε₂ of the transitions between bands is already over 1 at 0.3 eV, the lowest energy that is looked at, so no onset is given. A clear window, in which it stays under 1 just above the plasmon, is looked for only where the plasmon lies under 5 eV.", "At 633 nm, depending on the polarisation, it reflects 66% along a, 72% along b and 74% along c, a contrast of 8 points.", "The absorption of a small sphere of it in water has no strong, clear peak between 0.5 and 5 eV, but rises to 117 μm² per μm³ by 5 eV. The sphere's plasmon needs ε₁ near −3.5 and a small ε₂."]}, "run_times": {"this_property": ["r²SCAN single point with independent-particle optics (14 atoms, 192 k-points, 197 bands, k·p interpolation between the k-points): 4.8 min on 4 vCPUs (Intel Xeon)."]}}